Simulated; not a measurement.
{"property": "core-level binding energies and their shifts (XPS)", "surface": "Si(100)-(2×1), with one OH and one H on each dimer, and every OH on the same side of the row", "species": "SO2 (sulfur dioxide), after a reaction on the surface. 2 of its O are each bonded to 1 Si of the surface. It has gone into one of the slab's bonds. Within the slab 1 Si–Si bond opened.", "structure_from": "r²SCAN+rVV10 in our DFT code relaxed it, after a search with a learned potential. That search was for the whole adsorbate and met this product on the way, so other products may lie lower, and the barrier to it wasn't calculated. In that functional it lies at -1.76 eV from the clean slab and the free adsorbate.", "series": ["Core levels of the products of the adsorption of SO2 on Si(100), changing how the surface is ended"], "slab": "The slab was cut from the bulk crystal, with 7 atomic layers and an H-capped back. The lowest 2 layers and their H are held. The best arrangements from annealing with the learned potential PET-MAD-S were at most 0.01 eV lower in DFT. Here its cell has 56 Si, 24 H, 6 O and S in all, on 1.18 nm², which makes 0.85 of the added species per nm². The clean face is metastable, as a rearranged form of a slab of 84 atoms lies about 0.8 eV lower in r²SCAN+rVV10.", "definition": "A binding energy is the energy that takes one electron out of that atom's core shell, with the other electrons relaxed and the nuclei held, as in the main line of an X-ray photoelectron spectrum (XPS). It counts from the clean face's vacuum level, with the substrate's own lines held where they are on the clean face, as spectra are aligned in practice. A measured spectrum counts from the sample's Fermi level, and so lies several eV lower, so it's the distances between the lines here, the substrate's included, that compare with one. A shift is this line less the other, so that a positive one is a higher binding energy. Its initial-state part is the change in the depth of the shell's Kohn–Sham level without a hole, and its final-state part is the rest, which is negative where the hole is better screened. Satellites, multiplets and vibrations are left out.", "method": "Plane-wave PAW DFT in VASP 6.6.1, in r²SCAN, HSE06 and PBEsol, all on that one structure, with a cutoff of 450 eV, real-space projectors, Gaussian smearing of 0.05 eV, a shifted 2×2 mesh, and the Coulomb kernel cut off across the vacuum. The PAW files are Si_GW, H, O and S_GW. Each energy is the difference of two self-consistent total energies, with and without the hole (ΔSCF). The hole is spherical and has no spin, and the rest of the core is frozen. The runs have no spin. The electron leaves the slab. Our own classical correction turns the thin slab, with a hole in every cell, into a thick solid with one hole. It treats the hole as a charge in a layered dielectric (after Komsa and Pasquarello, Phys. Rev. Lett. 110, 095505, 2013), whose permittivity is the slab's own answer to a field in r²SCAN. With a hole the bands' fillings are held, with few or no empty bands, so VASP's warnings of too few bands and of their order are expected. The energy is minimised until a step gains under 3 meV, or for at most 16 steps (twice, if those still gain over 30), in PBEsol from the ground state's orbitals, and then in each other functional from the last one's. That aims at the state which grows out of the ground state, though where the hole pulls an empty level down, electrons can drift into it. HSE06 took one point of that mesh, plus r²SCAN's change from there to the whole mesh. Charges are Bader's, from critic2, and count the hole's own. They're only a rough guide to a shift, since a hole makes its atom's basin swell, and the border between two atoms of one element moves easily. So a species' gain of Bader electrons overstates what the hole draws from the slab, most of all where its atom is bonded to the surface. A bond here is a distance within about 0.4 Å of the sum of two covalent radii.", "scale": "The calculation gives only differences, so each functional is made to match one measured line of each element, which no shift depends on: O 1s at 539.9 eV in H2O gas (as given by Ozaki et al., 2016); S 2p3/2 at 170.2 eV in H2S gas (as given by Jolly, 1980); Si 2p3/2 at 107.1 eV in SiH4 gas (our estimate from the 107.3 eV that Ozaki et al., 2016 give for Si 2p, which we take for the doublet's centre).", "known_errors": "Our lab check was on bare and ended faces of Si, Ge, diamond and SiC, small organic molecules on Si and Ge, and bare III–V faces. r²SCAN missed 31 measured shifts between two lines of one element in one sample by 0.12 eV on average, or 25% of their mean size (HSE06 by 0.12 eV and PBEsol by 0.14 eV), and by 0.6 at most, and had the right sign in 24 of the 25 of 0.2 eV or more. It missed 6 distances between lines of unlike elements by 0.17 eV on average, or 0.06% (HSE06 by 0.16 eV and PBEsol by 0.24 eV), and by 0.3 at most. In a change of those from one species or surface to another it missed by 0.23 eV, or 25% of the changes' mean size. That met our own marks. It had no case like this one, with such a species on this sort of substrate, so these values' errors may be larger. On the molecules by which we chose the PAW files, r²SCAN's shifts differed on average from those of all-electron PySCF, whose whole core relaxes, by 0.03 eV for O (2%; 8 molecules; 0.05 eV in the final-state part alone), 0.29 eV for S (6%; 6 molecules; 0.05 eV in the final-state part alone) and 0.18 eV for Si (7%; 6 molecules; 0.11 eV in the final-state part alone). In tests on a few insulators and semiconductors, a line moved by 0.03 eV on average and 0.16 at most with the holes twice as far apart, at the same coverage (21 holes, in PBEsol); by 0.03 eV on average and 0.10 at most with a thicker slab (9 holes, in PBEsol); by 0.01 eV on average and 0.08 at most with a finer k-mesh (15 holes, in PBEsol); by 0.03 eV on average and 0.13 at most with a cutoff of 600 eV and exact projectors (9 holes, in r²SCAN). No shift of a surface species from a free molecule was checked against measurements, and such a one also has the error of the face's vacuum level. The lines are for this coverage, and include the field of the species in the other cells. In three PBEsol tests outside metals, a quarter of the coverage moved a line by 0.14 to 0.37 eV, or 14 to 27% of the species' change to the vacuum level. A line also depends on its structure: bonds 0.02 Å shorter moved one molecule's Hf 4f by 0.22 eV.", "substrate": {"about": "Its own lines are of a hole on one atom near the clean slab's middle, which is only 6 Å under its outermost atoms, moved by their initial-state shifts to the mean of that element's atoms there.", "binding_energy_eV": {"Si 2p3/2": {"r²SCAN": 103.57, "HSE06": 103.68, "PBEsol": 103.71}}, "standard_deviation_of_those_atoms'_levels_in_r²SCAN_eV": {"Si": 0.15}, "electronic_permittivity_in_the_slab's_middle_in_r²SCAN": 11.6, "change_of_the_vacuum_level_from_the_clean_face's_in_r²SCAN_eV": 0.17}, "lines": [{"line": "O 1s", "atom": "O1", "which_is": "O in O2S, bonded to S, and to Si of the surface", "atoms_like_it_with_itself": 2, "bond_lengths_ang": {"S": [1.62], "surface Si": [1.69]}, "height_over_the_clean_face's_outermost_heavy_atom_ang": 0.0, "binding_energy_eV": {"r²SCAN": 536.64, "HSE06": 536.59, "PBEsol": 536.66}, "shifts": [{"from": "free SO2's O bonded to S", "eV": {"r²SCAN": -3.23, "HSE06": -3.26, "PBEsol": -3.28}, "initial-state_part_in_r²SCAN_eV": -0.63, "final-state_part_in_r²SCAN_eV": -2.6}], "in_r²SCAN": {"bader_charge_without_and_with_the_hole_e": [-1.38, -0.82], "species'_gain_of_bader_electrons_with_the_hole": 0.3, "correction_for_the_hole's_images_already_included_eV": 2.55}}, {"line": "S 2p3/2", "atom": "S2", "which_is": "S in O2S, bonded to 2 O", "atoms_like_it_with_itself": 1, "bond_lengths_ang": {"O": [1.62, 1.64]}, "height_over_the_clean_face's_outermost_heavy_atom_ang": 0.3, "doubt": "Its energy was slow to settle, probably as electrons drifted into a level that the hole pulls down. So every functional's value may include some or all of that transfer, and a measured line may be split, or lie higher. ", "binding_energy_eV": {"r²SCAN": 169.32, "HSE06": 169.5, "PBEsol": 169.22}, "shifts": [{"from": "free SO2's S bonded to 2 O", "eV": {"r²SCAN": -5.42, "HSE06": -5.46, "PBEsol": -5.32}, "initial-state_part_in_r²SCAN_eV": -2.32, "final-state_part_in_r²SCAN_eV": -3.1}], "in_r²SCAN": {"bader_charge_without_and_with_the_hole_e": [1.16, 1.04], "species'_gain_of_bader_electrons_with_the_hole": 0.39, "correction_for_the_hole's_images_already_included_eV": 2.57}}, {"line": "Si 2p3/2", "atom": "Si3", "which_is": "surface Si bonded to H and 2 Si, and to O of the species", "atoms_like_it_with_itself": 1, "bond_lengths_ang": {"H": [1.49], "Si": [2.34, 2.35], "species O": [1.69]}, "height_over_the_clean_face's_outermost_heavy_atom_ang": -1.5, "binding_energy_eV": {"r²SCAN": 104.72, "HSE06": 104.81, "PBEsol": 104.7}, "shifts": [{"from": "the substrate's own line", "eV": {"r²SCAN": 1.15, "HSE06": 1.12, "PBEsol": 0.99}, "initial-state_part_in_r²SCAN_eV": 0.58, "final-state_part_in_r²SCAN_eV": 0.57}], "in_r²SCAN": {"bader_charge_without_and_with_the_hole_e": [1.31, 0.41], "correction_for_the_hole's_images_already_included_eV": 2.37}}, {"line": "Si 2p3/2", "atom": "Si4", "which_is": "surface Si bonded to O and 2 Si, and to O of the species", "atoms_like_it_with_itself": 1, "bond_lengths_ang": {"O": [1.65], "Si": [2.34, 2.35], "species O": [1.69]}, "height_over_the_clean_face's_outermost_heavy_atom_ang": -1.5, "binding_energy_eV": {"r²SCAN": 105.34, "HSE06": 105.43, "PBEsol": 105.29}, "shifts": [{"from": "the substrate's own line", "eV": {"r²SCAN": 1.77, "HSE06": 1.75, "PBEsol": 1.58}, "initial-state_part_in_r²SCAN_eV": 1.07, "final-state_part_in_r²SCAN_eV": 0.7}], "in_r²SCAN": {"bader_charge_without_and_with_the_hole_e": [1.53, 0.81], "correction_for_the_hole's_images_already_included_eV": 2.37}}], "agreement_of_the_functionals": {"shifts_whose_sign_they_agree_on": 4, "shifts_whose_sign_they_disagree_on": 0, "their_mean_span": "0.14 eV, or 5% of the shifts' mean size"}, "clean_face's_top_atoms'_binding_energies_in_r²SCAN_eV": ["O bonded to H and Si, 0.0 Å deep: 536.60", "Si bonded to O and 3 Si, 1.5 Å deep: 104.55", "Si bonded to H and 3 Si, 1.5 Å deep: 103.77", "Si bonded to 4 Si, 2.8 Å deep: 103.48"], "structure": {"about": "In Å, with z along the outward normal. The atoms with lines are numbered, and the rest of the species and the slab's nearest atoms follow.", "cell_ang": [[10.872, 0.0, 0.0], [0.0, 10.872, 0.0], [0.0, 0.0, 22.0]], "atoms": ["O1 0.00 0.00 0.00", "S2 -0.33 1.57 0.27", "Si3 0.47 -0.59 -1.51", "Si4 -2.58 2.37 -1.48", "O -1.92 1.63 -0.12", "H 1.44 -1.66 -1.13", "O -3.74 3.36 -0.84", "H -3.45 4.03 -0.21", "Si -3.83 0.88 -2.78", "Si 1.60 1.02 -2.78", "Si -1.16 -1.73 -2.76", "Si -1.04 3.62 -2.74", "H -4.67 -0.10 0.56", "H 2.85 2.45 -0.15", "O 0.27 4.97 -0.01", "Si 2.48 2.82 -1.54"]}, "run_times": ["the ground state of a slab in VASP, in PBEsol and then r²SCAN, with its answer to a field (87 atoms): 606 s on 16 vCPUs (AMD EPYC).", "the ground state of a slab in VASP, in PBEsol and then r²SCAN and then HSE06 (87 atoms): 471 s on 16 vCPUs (Intel Xeon).", "a core hole of a slab in VASP, in PBEsol and then r²SCAN, 4 runs (87 atoms): 169 to 230 s each on 16 vCPUs (AMD EPYC, Intel Xeon).", "a core hole of a slab in VASP, in PBEsol and then r²SCAN and then HSE06, 4 runs (87 atoms): 240 to 348 s each on 16 vCPUs (AMD EPYC, Intel Xeon)."]}